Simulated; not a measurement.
{"formula": "La8Ru3Rh2", "space_group": "C2/m", "property": "Bader charges", "method": {"name": "r²SCAN, with Bader's analysis of the density", "program": "our DFT code", "known_error": "In our tests on over 100 crystals, our DFT code's and VASP's mean charges of an element differed by 0.01 e in the median, and by about 0.3 e at most, in perchlorates, where our DFT code's match a calculation with all the electrons."}, "notes": ["Sites are numbered by element in the order of the structure's list, and are given only where an element's atoms differ by 0.05 e or more.", "A Bader charge is not an oxidation state: in a salt it's usually smaller, and in an alloy it also counts how the atoms share the space.", "Our own script averages the atoms' charges, and gives any maximum of the density on a bond between two like atoms of a non-metal or metalloid to those atoms.", "Electrons between the atoms, as in an electride, count as an atom's unless the density has a maximum there."], "caution": "The crystal's structure or ground state is in some doubt; see the notes after the results.", "values": {"mean_charges_e": {"La": 1.08, "Ru": -1.71, "Rh": -1.73}, "charges_of_unlike_sites_e": {"La1": 1.07, "La2": 0.99, "La3": 1.12, "Ru1": -1.45, "Ru2": -1.85}, "mean_basin_volumes_Å3": {"La": 28.7, "Ru": 31.4, "Rh": 33.0}}, "structure": {"cell": {"a": 12.928, "b": 8.477, "c": 7.107, "beta": 90.49}, "sites": [["La", "4i", 0.1122, 0, 0.3303], ["La", "4i", 0.3836, 0, 0.6589], ["La", "8j", 0.1271, 0.2482, 0.8334], ["Ru", "2a", 0, 0, 0], ["Ru", "4h", 0, 0.2673, 0.5], ["Rh", "4i", 0.2453, 0, 0.9941]], "relaxed_in": "r²SCAN", "starting_structure": "a calculated one from the Alexandria database"}, "ground_state": {"method": "r²SCAN", "program": "our DFT code", "energy_above_hull_meV_per_atom": 49, "magnetic_order": "none"}, "notes_on_the_results": {"notes": ["The remaining notes are on the crystal's structure and ground state.", "Started from a learned potential's guess instead, DFT relaxes the crystal into another form, with space group C2/m and 29.69 Å³ per atom, which is 9 meV per atom lower, and which the energy above the hull doesn't count."]}, "run_times": {"this_property": ["Our DFT code, r²SCAN single point with Bader charges (13 atoms, 240 k-points): 25 s on 16 vCPUs (AMD EPYC)."]}}